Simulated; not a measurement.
{"formula": "TlClO4", "space_group": "Pnma", "property": "spin–orbit splittings at the band edges", "method": {"name": "r²SCAN with spin–orbit coupling", "program": "dft", "known_error": "In our tests on 11 semiconductors with no atom heavier than tellurium, r²SCAN's split-off energies were typically 5% under the measured ones (in Carrier and Wei, arXiv:cond-mat/0403409), while its gaps are usually too narrow, and its spin splittings have had only one test against measurement (Sakano et al., arXiv:1205.3005)."}, "notes": ["The bands, and so the gap, were made self-consistent with spin–orbit coupling, with no atom moved.", "The crystal has an inversion, which with time reversal keeps every level twofold, so no band's spins are split.", "Coordinates of k are in the reciprocal axes of the conventional cell.", "The remaining notes are on the crystal's structure and ground state.", "The gap in r²SCAN is typically 20 to 30% too narrow, by our tests.", "With spin–orbit coupling a gap in r²SCAN is usually too narrow, so it needn't be nearer the real one than the gap without."], "caution": "The crystal's structure or ground state is in some doubt; see the notes after the results.", "values": {"r²SCAN_gap_without_the_coupling_eV": 5.35, "r²SCAN_gap_with_the_coupling_eV": 5.07, "valence_top_at": "near k = (0, 0.08, 0)", "conduction_bottom_at": "zone-boundary point k = (0, 0.5, 0.5)", "valence_spin_splitting_meV": 0, "valence_spin_splitting_coefficient_α_eV_Å": 0, "conduction_spin_splitting_meV": 0, "conduction_spin_splitting_coefficient_α_eV_Å": 0}, "structure": {"cell": {"a": 9.28, "b": 5.77, "c": 7.476}, "sites": [["Tl", "4c", 0.1782, 0.25, 0.1673], ["Cl", "4c", 0.0723, 0.25, 0.6901], ["O", "4c", 0.192, 0.25, 0.5652], ["O", "4c", 0.4369, 0.25, 0.9041], ["O", "8d", 0.0822, 0.045, 0.8035]], "relaxed_in": "r²SCAN", "starting_structure": "a calculated one from the Materials Cloud three-dimensional crystals database, as copied in the data set Massive Atomic Diversity"}, "ground_state": {"method": "r²SCAN", "program": "dft", "energy_above_hull_meV_per_atom": 104, "magnetic_order": "none"}, "notes_on_the_results": {"notes": ["Without the coupling, neither edge is a threefold level that lies clear of the other bands, so no split-off energy is given.", "The remaining notes are on the crystal's structure and ground state.", "Learned potentials relaxed some other structures of this formula and put them higher, and DFT didn't calculate them, so one may still be lower."]}, "run_times": {"this_property": ["r²SCAN+SOC single point with band energies (24 atoms, 24 k-points, with a search for the band edges over many further k-points): 23 s on 16 vCPUs (AMD EPYC)."]}}